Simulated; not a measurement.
{"formula": "MnIn2HfO6", "space_group": "R3", "property": "electronic permittivity and Born charges", "method": {"name": "HSE06 perturbation theory, with the ions held, on the structure from r²SCAN+U (U = 1.7 eV on Mn), in its magnetic order", "program": "dft", "known_error": "In our tests of HSE06 on 15 magnetic insulators, beside four in which it gave no value or didn't finish, the electronic permittivity was typically 6% from the measured one, and no crystal's mean error was much over 10%, except in two compounds of Eu, whose values were 20 and 51% too high."}, "notes": ["The indices and the reflectance, at normal incidence, hold well below the gap and above the vibrations, and the polarisability is by Clausius and Mossotti's relation. A single permittivity is a mean over directions, and the single index and the reflectance follow from the mean electronic permittivity. The principal indices are listed lowest first, and the birefringence is their spread.", "Tensors have x along a and y in the plane of a and b, and a Born tensor is that of the atom at its site's listed position, with a row for each direction of the field. An element's sites are numbered in the structure's order.", "The structure's stability wasn't tested in HSE06.", "The values leave out spin–orbit coupling.", "The remaining notes are on the crystal's structure and ground state.", "In our tests on oxides of divalent Mn or Ni, the gap in r²SCAN with a U was mostly too narrow, by up to 1.8 eV.", "r²SCAN+U can choose the wrong magnetic order, or give one to a crystal that really has none."], "values": {"electronic_permittivity": 4.1, "refractive_index": 2.02, "principal_refractive_indices": [1.985, 2.045, 2.045], "birefringence": 0.06, "reflectance_below_the_gap": 0.115, "electronic_polarisability_Å3_per_formula_unit": 15.2, "electronic_permittivity_tensor": [[4.18, 0, 0], [0, 4.18, 0], [0, 0, 3.94]], "born_charges_e": [{"site": "Mn", "mean": 2.49, "tensor": [[2.54, 0.08, 0], [-0.08, 2.54, 0], [0, 0, 2.39]]}, {"site": "In1", "mean": 3.36, "tensor": [[3.54, -0.16, 0], [0.16, 3.54, 0], [0, 0, 3.01]]}, {"site": "In2", "mean": 3.46, "tensor": [[3.35, 0.01, 0], [-0.01, 3.35, 0], [0, 0, 3.67]]}, {"site": "Hf", "mean": 4.92, "tensor": [[5.1, 0.18, 0], [-0.18, 5.1, 0], [0, 0, 4.56]]}, {"site": "O1", "mean": -2.33, "tensor": [[-2.1, 0.25, -0.46], [0.26, -2.57, 0.09], [-0.47, -0.03, -2.34]]}, {"site": "O2", "mean": -2.41, "tensor": [[-2.92, -0.11, 0.65], [-0.05, -2.09, -0.27], [0.8, -0.31, -2.21]]}]}, "structure": {"cell": {"a": 5.455, "c": 14.554}, "sites": [["Mn", "3a", 0, 0, 0], ["In", "3a", 0, 0, 0.2176], ["In", "3a", 0, 0, 0.718], ["Hf", "3a", 0, 0, 0.5068], ["O", "9b", 0.0003, 0.71, 0.6082], ["O", "9b", 0.0183, 0.3653, 0.7789]], "relaxed_in": "r²SCAN+U (U = 1.7 eV on Mn)", "starting_structure": "a calculated one from the Alexandria database"}, "ground_state": {"method": "r²SCAN+U", "program": "dft", "energy_above_hull_meV_per_atom": 57, "magnetic_order": "antiferromagnetic"}, "run_times": {"this_property": ["HSE06 single point (20 atoms, 25 k-points, spin-polarised): 54 s on 16 vCPUs (Intel Xeon).", "HSE06 DFPT permittivity and Born charges with their ground state (20 atoms, 25 k-points, further k-points of its own for the field's response, spin-polarised): 7.3 min on 32 vCPUs (Intel Xeon).", "Together these used 4.1 vCPU-hours."]}}